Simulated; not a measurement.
{"subject": "A step of wet etching: the Si–O bond of Si(OSiH₃)F₂–OSiH₃, attacked in water by HF, with 4 further water molecules", "context": "The cluster is a free molecule that stands for one site of SiO₂, with no lattice to hold it. The etchant is met in dilute HF. Clusters and etchants are crossed systematically, so this needn't be a workable etch, and one step's rate isn't a film's etch rate.", "cluster_smiles": "F[Si:1](F)(O[SiH3])[O:2][SiH3]", "etchant_smiles": "[FH:3]", "numbered_atoms": "1 is the centre, 2 leaves it, and 3 or an atom like it attacks. Protons on N, O, S and halogens are free to move, so the names are of the starting forms.", "total_charge": 0, "method": {"search": "A learned potential (OrbMol-v2), with a correction for the solvent that we fitted to DFT, searched at random for the complexes, intermediates and saddles, with protons passing directly or by way of the other molecules. It kept only paths on which the named etchant breaks the named bond, though a water may bind the centre too, and which leave the cluster's other bonds whole. So an attack by another of the molecules, on another bond or on a capping group may be faster. Most of that search ran on a quicker network that we taught to copy the potential, which then refined the lowest. All structures are closed shells, so no path by way of radicals, or of the solid's own electrons and holes, was searched.", "structures_and_vibrations": "B3LYP-D4 in PySCF, in a C-PCM continuum of water with SMD's radii (but at least 2 Å for metals), then converged the lowest candidates, followed each saddle downhill to both its ends by relaxations in short steps, and gave the vibrations, by differences of its forces. Its basis is def2-SVP on H to F, and def2-TZVP on heavier atoms without the main groups' f functions, with diffuse functions on N, chalcogens and halogens. Every structure, vibration and energy here is from DFT or beyond. ", "energies": "Final energies are single points by PySCF, in the def2-TZVPD basis with density fitting, in SMD's continuum of water at 25 °C, with SMD18's radii for Br and I and at least 2 Å for each metal. Elements past Kr have def2's scalar-relativistic core potentials, and there is no other relativity, no spin–orbit coupling and no counterpoise correction. The second continuum is C-PCM, with 1.2 times the van der Waals radii (1.32 Å for H, and at least 2.4 Å for metals) and no surface tensions. The values in a vacuum are on the same structures. There most ions with two or more negative charges don't bind their last electrons, which only the basis holds in. CCSD(T) is a composite estimate of its basis limit in a vacuum, with ωB97M-V's solvation energy added: Hartree–Fock in quadruple zeta, MP2's correlation extrapolated from triple and quadruple zeta (both by PySCF), and Psi4's DLPNO-CCSD(T) less its local MP2 in triple zeta, with its normal cut-offs, but for a tight one on pairs and looser ones on triples. The bases are jun-cc-pV(n+d)Z for H, B to F and Al to Cl, cc-pwCVnZ for the d block, and aug-cc-pwCVnZ less its highest diffuse shell for the heavier p block, with core potentials from Cu on. The d block's outer cores and the heavier p block's d shells are correlated, and other cores are frozen. On 14 small reactions of ours, the local approximation was 0.014 eV (0.6% of their mean size) from canonical CCSD(T) on average, and at most 0.04 eV (3%), and bound every complex a little too weakly.", "charges_and_bond_orders": "Charges, Wiberg's bond orders (both in intrinsic atomic orbitals) and frontier levels are ωB97M-V's in SMD. Atoms are numbered by their lines in that point's own structure, and angles are in degrees.", "free_energies": "A free energy adds to each method's energy the zero-point and thermal terms of a rigid rotor and harmonic oscillator, with Grimme's free-rotor entropy for soft modes, at 1 mol/L. Each state is the lowest arrangement that was found for it, with no symmetry number or entropy of conformers, so values are for one bond. Changes of conformer and of hydrogen bonds, the moves of protons away from an intermediate's centre or within the reactants' and products' complexes, and a metal's uptake of water are all taken to be fast.", "barriers_and_rates": "The barrier is the largest rise in free energy along the path, from the separate reactants, their complex, or any intermediate that is reached before that rise's top. B3LYP-D4, with estimated thermal terms, judges which minima off the path are so reached. But where such a minimum seemed deep enough to raise the barrier, and its way in lay within about 30 kJ/mol of that top, ωB97M-V at 25 °C settles it for all methods. Every method's barrier is along the path that is lowest by ωB97M-V, which needn't be its own lowest. Rates are Eyring's, with no tunnelling or recrossing. The continuum is that of pure water at 25 °C at every temperature, which is a rough stand-in for a hot or concentrated bath, and its own entropy is counted in the energy. Bringing molecules together costs a gas's entropy here, so a barrier from the separate reactants probably grows too fast with temperature, by roughly 15 kJ/mol in 100 K, and these rates give no reliable activation energy."}, "known_errors": "These calculations missed their check against measurements, in every method. On 31 measured rates of molecules in water, ωB97M-V's barriers are 13 kJ/mol (17%) off on average, which is over a hundredfold in rate. It orders 49 of 53 clearly different pairs of molecules' rates rightly, but its differences are about as far off as the measured ones are large. Against 19 etch rates of Si, Ge and their compounds, each taken as one site's barrier, it's 27 kJ/mol (30%) off, and orders only 16 of 21 clear pairs rightly, so it doesn't predict selectivities. Its 22 activation energies are 30 kJ/mol (51%) too low on average. No molecule tested an oxidation, fluoride's attack on Si, or any bond of Si or Ge but Si–O, and nothing tested HfO₂, ZrO₂, a low-k film or any III–V compound but AlN. For Si–O bonds, ωB97M-V's barriers are 13 kJ/mol (19%) too high on average for four methylsiloxanes with H₃O⁺ and OH⁻, but 30 (30%) too low against six etch rates of silica. In our own tests, three new searches in place of the one, with an earlier and less thorough way of following them up, moved 102 barriers by 4 kJ/mol (6%) on average, 13 of them by over 10, and by at most 26. Converging and vibrating the structures again in a triple-zeta basis on every atom moved 21 smaller cases' barriers by 1.2 kJ/mol (1.4%) on average, and by at most 4. The forces leave out the grid's response. Adding it, on a finer grid, moved 34 structures' free energies by 0.3 kJ/mol on average (0.4% of a typical barrier), and by at most 3.", "separate_reactants": {"about": "The zero of every level is the cluster alone at 1 mol/L, and the etchant together with its waters at 1 mol/L, each in the continuum.", "cluster": {"centre": "Si2", "centre's_charge": 2.09, "centre's_neighbours": [{"atoms": "Si2–O6", "group": "O(Si), which leaves", "length_ang": 1.59, "bond_order": 0.78, "charge": -1.02, "hydrogen_bonds_accepted": 0}, {"atoms": "Si2–F1", "group": "F", "length_ang": 1.597, "bond_order": 0.64, "charge": -0.58, "hydrogen_bonds_accepted": 0, "angle_from_the_leaving_atom": 109}, {"atoms": "Si2–F3", "group": "F", "length_ang": 1.596, "bond_order": 0.64, "charge": -0.58, "hydrogen_bonds_accepted": 0, "angle_from_the_leaving_atom": 109}, {"atoms": "Si2–O4", "group": "O(Si)", "length_ang": 1.589, "bond_order": 0.78, "charge": -1.02, "hydrogen_bonds_accepted": 0, "angle_from_the_leaving_atom": 115}], "highest_filled_eV": -11.351, "lowest_empty_eV": 0.655, "imaginary_modes_counted_as_real_per_cm": ["36i"]}, "etchant_with_its_waters": {"molecules": "HF + 4 H₂O", "highest_filled_eV": -11.544, "imaginary_modes_counted_as_real_per_cm": ["13i"]}}, "mechanism": "associative: the centre takes a new group, and the bond breaks afterwards", "lowest_path_found": [{"point": "the reactants' complex", "molecules": "Si₃H₆O₂F₂ + HF + 4 H₂O", "free_energy_at_25_C_kJ_per_mol": {"ωB97M-V": 26.3, "PBE0-D3(BJ)": 31.5, "r²SCAN-D4": 21.5, "LC-ωPBE-D3(BJ)": 29.7, "ωB97M-V in C-PCM": 37.0}, "energy_without_thermal_terms_by_ωB97M-V_kJ_per_mol": -32.6, "centre": "Si2", "centre's_charge": 2.06, "centre's_neighbours": [{"atoms": "Si2–O6", "group": "O(Si), which leaves", "length_ang": 1.594, "bond_order": 0.77, "charge": -1.01, "hydrogen_bonds_accepted": 0}, {"atoms": "Si2–F1", "group": "F", "length_ang": 1.595, "bond_order": 0.64, "charge": -0.57, "hydrogen_bonds_accepted": 0, "angle_from_the_leaving_atom": 111}, {"atoms": "Si2–F3", "group": "F", "length_ang": 1.602, "bond_order": 0.63, "charge": -0.58, "hydrogen_bonds_accepted": 0, "angle_from_the_leaving_atom": 107}, {"atoms": "Si2–O4", "group": "O(Si)", "length_ang": 1.593, "bond_order": 0.78, "charge": -1.01, "hydrogen_bonds_accepted": 0, "angle_from_the_leaving_atom": 117}]}, {"point": "saddle 1", "what": "Between the two ends of its descents, Si2–F8 forms.", "unstable_mode_per_cm": "156i", "that_mode_mostly_changes": ["Si2–F8"], "free_energy_at_25_C_kJ_per_mol": {"ωB97M-V": 33.7, "PBE0-D3(BJ)": 42.0, "r²SCAN-D4": 29.2, "LC-ωPBE-D3(BJ)": 39.4, "ωB97M-V in C-PCM": 49.9}, "energy_without_thermal_terms_by_ωB97M-V_kJ_per_mol": -39.6, "centre": "Si2", "centre's_charge": 2.02, "centre's_neighbours": [{"atoms": "Si2–O6", "group": "O(Si), which leaves", "length_ang": 1.612, "bond_order": 0.75, "charge": -1.01, "hydrogen_bonds_accepted": 0}, {"atoms": "Si2–F1", "group": "F", "length_ang": 1.606, "bond_order": 0.63, "charge": -0.58, "hydrogen_bonds_accepted": 0, "angle_from_the_leaving_atom": 116}, {"atoms": "Si2–F3", "group": "F", "length_ang": 1.628, "bond_order": 0.59, "charge": -0.61, "hydrogen_bonds_accepted": 0, "angle_from_the_leaving_atom": 100}, {"atoms": "Si2–O4", "group": "O(Si)", "length_ang": 1.612, "bond_order": 0.75, "charge": -1.01, "hydrogen_bonds_accepted": 0, "angle_from_the_leaving_atom": 121}, {"atoms": "Si2–F8", "group": "F", "length_ang": 2.289, "bond_order": 0.17, "charge": -0.62, "hydrogen_bonds_accepted": 2, "angle_from_the_leaving_atom": 82}]}, {"point": "intermediate 1", "what": "an adduct", "molecules": "Si₃H₆O₂F₃⁻ + H₃O⁺ + 3 H₂O", "free_energy_at_25_C_kJ_per_mol": {"ωB97M-V": 15.7, "PBE0-D3(BJ)": 20.6, "r²SCAN-D4": 10.3, "LC-ωPBE-D3(BJ)": 18.1, "ωB97M-V in C-PCM": 32.6}, "energy_without_thermal_terms_by_ωB97M-V_kJ_per_mol": -65.1, "centre": "Si2", "centre's_charge": 1.99, "centre's_neighbours": [{"atoms": "Si2–O6", "group": "O(Si), which leaves", "length_ang": 1.671, "bond_order": 0.66, "charge": -1.0, "hydrogen_bonds_accepted": 1}, {"atoms": "Si2–F1", "group": "F", "length_ang": 1.685, "bond_order": 0.52, "charge": -0.64, "hydrogen_bonds_accepted": 0, "angle_from_the_leaving_atom": 91}, {"atoms": "Si2–F3", "group": "F", "length_ang": 1.639, "bond_order": 0.6, "charge": -0.6, "hydrogen_bonds_accepted": 0, "angle_from_the_leaving_atom": 120}, {"atoms": "Si2–O4", "group": "O(Si)", "length_ang": 1.671, "bond_order": 0.66, "charge": -1.0, "hydrogen_bonds_accepted": 1, "angle_from_the_leaving_atom": 120}, {"atoms": "Si2–F8", "group": "F", "length_ang": 1.725, "bond_order": 0.48, "charge": -0.63, "hydrogen_bonds_accepted": 0, "angle_from_the_leaving_atom": 90}]}, {"point": "saddle 2", "what": "Between the two ends of its descents, Si2–O11 forms.", "unstable_mode_per_cm": "74i", "that_mode_mostly_changes": ["Si2–O11"], "free_energy_at_25_C_kJ_per_mol": {"ωB97M-V": 42.3, "PBE0-D3(BJ)": 53.1, "r²SCAN-D4": 36.6, "LC-ωPBE-D3(BJ)": 48.2, "ωB97M-V in C-PCM": 58.4}, "energy_without_thermal_terms_by_ωB97M-V_kJ_per_mol": -29.3, "centre": "Si2", "centre's_charge": 1.97, "centre's_neighbours": [{"atoms": "Si2–O6", "group": "O(Si), which leaves", "length_ang": 1.677, "bond_order": 0.63, "charge": -1.0, "hydrogen_bonds_accepted": 1}, {"atoms": "Si2–F1", "group": "F", "length_ang": 1.676, "bond_order": 0.53, "charge": -0.63, "hydrogen_bonds_accepted": 0, "angle_from_the_leaving_atom": 96}, {"atoms": "Si2–F3", "group": "F", "length_ang": 1.706, "bond_order": 0.5, "charge": -0.62, "hydrogen_bonds_accepted": 0, "angle_from_the_leaving_atom": 96}, {"atoms": "Si2–O4", "group": "O(Si)", "length_ang": 1.698, "bond_order": 0.62, "charge": -0.99, "hydrogen_bonds_accepted": 1, "angle_from_the_leaving_atom": 107}, {"atoms": "Si2–F8", "group": "F", "length_ang": 1.658, "bond_order": 0.58, "charge": -0.61, "hydrogen_bonds_accepted": 0, "angle_from_the_leaving_atom": 106}, {"atoms": "Si2–O11", "group": "OH₂", "length_ang": 2.814, "bond_order": 0.08, "charge": -0.77, "hydrogen_bonds_accepted": 0, "angle_from_the_leaving_atom": 177}]}, {"point": "intermediate 2", "what": "an adduct", "molecules": "Si₃H₈O₃F₃⁻ + H₃O⁺ + 2 H₂O", "free_energy_at_25_C_kJ_per_mol": {"ωB97M-V": 35.6, "PBE0-D3(BJ)": 48.8, "r²SCAN-D4": 31.7, "LC-ωPBE-D3(BJ)": 42.3, "ωB97M-V in C-PCM": 55.7}, "energy_without_thermal_terms_by_ωB97M-V_kJ_per_mol": -49.3, "centre": "Si2", "centre's_charge": 1.93, "centre's_neighbours": [{"atoms": "Si2–O6", "group": "O(Si), which leaves", "length_ang": 1.768, "bond_order": 0.51, "charge": -0.98, "hydrogen_bonds_accepted": 1}, {"atoms": "Si2–F1", "group": "F", "length_ang": 1.694, "bond_order": 0.5, "charge": -0.63, "hydrogen_bonds_accepted": 0, "angle_from_the_leaving_atom": 90}, {"atoms": "Si2–F3", "group": "F", "length_ang": 1.689, "bond_order": 0.53, "charge": -0.64, "hydrogen_bonds_accepted": 0, "angle_from_the_leaving_atom": 168}, {"atoms": "Si2–O4", "group": "O(Si)", "length_ang": 1.701, "bond_order": 0.61, "charge": -1.03, "hydrogen_bonds_accepted": 0, "angle_from_the_leaving_atom": 96}, {"atoms": "Si2–F8", "group": "F", "length_ang": 1.71, "bond_order": 0.48, "charge": -0.62, "hydrogen_bonds_accepted": 1, "angle_from_the_leaving_atom": 89}, {"atoms": "Si2–O11", "group": "OH₂", "length_ang": 2.0, "bond_order": 0.34, "charge": -0.68, "hydrogen_bonds_accepted": 0, "angle_from_the_leaving_atom": 85}]}, {"point": "saddle 3", "what": "Between the two ends of its descents, H20 moves from O9 to O6.", "unstable_mode_per_cm": "184i", "that_mode_mostly_changes": ["O9–H20", "O6–H20"], "free_energy_at_25_C_kJ_per_mol": {"ωB97M-V": 32.6, "PBE0-D3(BJ)": 46.3, "r²SCAN-D4": 28.8, "LC-ωPBE-D3(BJ)": 39.5, "ωB97M-V in C-PCM": 46.8}, "energy_without_thermal_terms_by_ωB97M-V_kJ_per_mol": -45.6, "note": "By ωB97M-V, with the thermal terms, it lies under a neighbouring minimum, and so is no barrier from that side.", "centre": "Si2", "centre's_charge": 1.94, "centre's_neighbours": [{"atoms": "Si2–O6", "group": "OH(Si), which leaves", "length_ang": 1.832, "bond_order": 0.44, "charge": -0.88, "hydrogen_bonds_accepted": 0}, {"atoms": "Si2–F1", "group": "F", "length_ang": 1.693, "bond_order": 0.5, "charge": -0.62, "hydrogen_bonds_accepted": 0, "angle_from_the_leaving_atom": 87}, {"atoms": "Si2–F3", "group": "F", "length_ang": 1.679, "bond_order": 0.54, "charge": -0.63, "hydrogen_bonds_accepted": 0, "angle_from_the_leaving_atom": 169}, {"atoms": "Si2–O4", "group": "O(Si)", "length_ang": 1.693, "bond_order": 0.62, "charge": -1.03, "hydrogen_bonds_accepted": 0, "angle_from_the_leaving_atom": 94}, {"atoms": "Si2–F8", "group": "F", "length_ang": 1.688, "bond_order": 0.51, "charge": -0.61, "hydrogen_bonds_accepted": 1, "angle_from_the_leaving_atom": 89}, {"atoms": "Si2–O11", "group": "OH₂", "length_ang": 1.959, "bond_order": 0.37, "charge": -0.68, "hydrogen_bonds_accepted": 0, "angle_from_the_leaving_atom": 83}], "other_changing_bonds": [{"atoms": "O6–H20", "length_ang": 1.131, "bond_order": 0.49}, {"atoms": "O9–H20", "length_ang": 1.303, "bond_order": 0.34}]}, {"point": "intermediate 3", "what": "an adduct", "molecules": "Si₃H₉O₃F₃ + 3 H₂O", "free_energy_at_25_C_kJ_per_mol": {"ωB97M-V": 25.2, "PBE0-D3(BJ)": 41.4, "r²SCAN-D4": 28.8, "LC-ωPBE-D3(BJ)": 30.8, "ωB97M-V in C-PCM": 36.5}, "energy_without_thermal_terms_by_ωB97M-V_kJ_per_mol": -56.6, "centre": "Si2", "centre's_charge": 1.96, "centre's_neighbours": [{"atoms": "Si2–O6", "group": "OH(Si), which leaves", "length_ang": 1.903, "bond_order": 0.38, "charge": -0.82, "hydrogen_bonds_accepted": 0}, {"atoms": "Si2–F1", "group": "F", "length_ang": 1.676, "bond_order": 0.54, "charge": -0.63, "hydrogen_bonds_accepted": 0, "angle_from_the_leaving_atom": 177}, {"atoms": "Si2–F3", "group": "F", "length_ang": 1.682, "bond_order": 0.53, "charge": -0.64, "hydrogen_bonds_accepted": 0, "angle_from_the_leaving_atom": 89}, {"atoms": "Si2–O4", "group": "O(Si)", "length_ang": 1.707, "bond_order": 0.57, "charge": -1.03, "hydrogen_bonds_accepted": 0, "angle_from_the_leaving_atom": 84}, {"atoms": "Si2–F8", "group": "F", "length_ang": 1.677, "bond_order": 0.53, "charge": -0.63, "hydrogen_bonds_accepted": 0, "angle_from_the_leaving_atom": 87}, {"atoms": "Si2–O11", "group": "OH₂", "length_ang": 1.867, "bond_order": 0.42, "charge": -0.71, "hydrogen_bonds_accepted": 0, "angle_from_the_leaving_atom": 88}]}, {"point": "saddle 4", "what": "Between the two ends of its descents, Si2–O6 breaks.", "unstable_mode_per_cm": "51i", "that_mode_mostly_changes": ["Si2–O6"], "free_energy_at_25_C_kJ_per_mol": {"ωB97M-V": 34.3, "PBE0-D3(BJ)": 46.7, "r²SCAN-D4": 34.8, "LC-ωPBE-D3(BJ)": 41.0, "ωB97M-V in C-PCM": 44.6}, "energy_without_thermal_terms_by_ωB97M-V_kJ_per_mol": -35.8, "centre": "Si2", "centre's_charge": 2.01, "centre's_neighbours": [{"atoms": "Si2–O6", "group": "OH(Si), which leaves", "length_ang": 2.978, "bond_order": 0.05, "charge": -0.91, "hydrogen_bonds_accepted": 0}, {"atoms": "Si2–F1", "group": "F", "length_ang": 1.68, "bond_order": 0.54, "charge": -0.62, "hydrogen_bonds_accepted": 0, "angle_from_the_leaving_atom": 87}, {"atoms": "Si2–F3", "group": "F", "length_ang": 1.64, "bond_order": 0.59, "charge": -0.6, "hydrogen_bonds_accepted": 0, "angle_from_the_leaving_atom": 70}, {"atoms": "Si2–O4", "group": "O(Si)", "length_ang": 1.655, "bond_order": 0.68, "charge": -1.03, "hydrogen_bonds_accepted": 0, "angle_from_the_leaving_atom": 75}, {"atoms": "Si2–F8", "group": "F", "length_ang": 1.628, "bond_order": 0.59, "charge": -0.6, "hydrogen_bonds_accepted": 0, "angle_from_the_leaving_atom": 175}, {"atoms": "Si2–O11", "group": "OH₂", "length_ang": 1.811, "bond_order": 0.47, "charge": -0.72, "hydrogen_bonds_accepted": 0, "angle_from_the_leaving_atom": 83}], "other_imaginary_modes_counted_as_real_per_cm": ["30i"]}, {"point": "the products' complex", "molecules": "Si₂H₄O₂F₃⁻ + SiH₄O + H₃O⁺ + 2 H₂O", "free_energy_at_25_C_kJ_per_mol": {"ωB97M-V": 27.1, "PBE0-D3(BJ)": 29.6, "r²SCAN-D4": 19.3, "LC-ωPBE-D3(BJ)": 31.1, "ωB97M-V in C-PCM": 42.2}, "energy_without_thermal_terms_by_ωB97M-V_kJ_per_mol": -52.3, "centre": "Si2", "centre's_charge": 2.0, "centre's_neighbours": [{"atoms": "Si2–O6", "group": "OH(Si), which leaves", "length_ang": 4.377, "bond_order": 0, "charge": -0.88, "hydrogen_bonds_accepted": 1}, {"atoms": "Si2–F1", "group": "F", "length_ang": 1.636, "bond_order": 0.6, "charge": -0.6, "hydrogen_bonds_accepted": 0}, {"atoms": "Si2–F3", "group": "F", "length_ang": 1.707, "bond_order": 0.5, "charge": -0.64, "hydrogen_bonds_accepted": 0}, {"atoms": "Si2–O4", "group": "O(Si)", "length_ang": 1.665, "bond_order": 0.66, "charge": -1.01, "hydrogen_bonds_accepted": 1}, {"atoms": "Si2–F8", "group": "F", "length_ang": 1.703, "bond_order": 0.49, "charge": -0.62, "hydrogen_bonds_accepted": 1}, {"atoms": "Si2–O11", "group": "OH", "length_ang": 1.682, "bond_order": 0.67, "charge": -0.85, "hydrogen_bonds_accepted": 1}]}], "barrier": {"at_25_C_kJ_per_mol": {"ωB97M-V": 42.3, "PBE0-D3(BJ)": 53.1, "r²SCAN-D4": 36.6, "LC-ωPBE-D3(BJ)": 48.2, "ωB97M-V in C-PCM": 58.4}, "range_over_the_methods_kJ_per_mol": 21.8, "that_range_as_percent_of_ωB97M-V's_barrier": 51, "by_ωB97M-V_it_runs": "from the separate reactants to saddle 2", "its_parts_by_ωB97M-V_kJ_per_mol": {"energy_in_a_vacuum": 38.0, "the_continuum": -67.3, "zero_point_energy": 9.8, "thermal_enthalpy": -3.2, "minus_T_times_entropy": 65.0}, "the_same_rise_by_the_structures'_B3LYP-D4_kJ_per_mol": 57.2}, "rates": [{"celsius": 25, "barrier_by_ωB97M-V_kJ_per_mol": 42.3, "log10_of_the_rate_per_second_with_1_mol_per_L_of_etchant": {"ωB97M-V": 5.4, "PBE0-D3(BJ)": 3.5, "r²SCAN-D4": 6.4, "LC-ωPBE-D3(BJ)": 4.3, "ωB97M-V in C-PCM": 2.6}, "log10_of_the_dilute_rate_constant_from_the_separate_reactants_by_ωB97M-V_L_per_mol_s": 5.4}, {"celsius": 80, "barrier_by_ωB97M-V_kJ_per_mol": 53.9, "log10_of_the_rate_per_second_with_1_mol_per_L_of_etchant": {"ωB97M-V": 4.9, "PBE0-D3(BJ)": 3.3, "r²SCAN-D4": 5.7, "LC-ωPBE-D3(BJ)": 4.0, "ωB97M-V in C-PCM": 2.5}}], "another_path": {"mechanism": "associative: the centre takes a new group, and the bond breaks afterwards", "points": ["the reactants' complex", "saddle 1", "intermediate 1", {"point": "saddle 5", "what": "Between the two ends of its descents, Si2–O6 breaks and H19 moves from O10 to O6.", "unstable_mode_per_cm": "147i", "that_mode_mostly_changes": ["Si2–O6"], "free_energy_at_25_C_kJ_per_mol": {"ωB97M-V": 45.4, "PBE0-D3(BJ)": 54.7, "r²SCAN-D4": 45.6, "LC-ωPBE-D3(BJ)": 54.0, "ωB97M-V in C-PCM": 53.2}, "energy_without_thermal_terms_by_ωB97M-V_kJ_per_mol": -23.9, "centre": "Si2", "centre's_charge": 2.07, "centre's_neighbours": [{"atoms": "Si2–O6", "group": "OH(Si), which leaves", "length_ang": 2.275, "bond_order": 0.21, "charge": -0.88, "hydrogen_bonds_accepted": 0}, {"atoms": "Si2–F1", "group": "F", "length_ang": 1.623, "bond_order": 0.6, "charge": -0.6, "hydrogen_bonds_accepted": 0, "angle_from_the_leaving_atom": 176}, {"atoms": "Si2–F3", "group": "F", "length_ang": 1.601, "bond_order": 0.63, "charge": -0.57, "hydrogen_bonds_accepted": 0, "angle_from_the_leaving_atom": 80}, {"atoms": "Si2–O4", "group": "O(Si)", "length_ang": 1.601, "bond_order": 0.77, "charge": -1.01, "hydrogen_bonds_accepted": 0, "angle_from_the_leaving_atom": 83}, {"atoms": "Si2–F8", "group": "F", "length_ang": 1.597, "bond_order": 0.64, "charge": -0.57, "hydrogen_bonds_accepted": 0, "angle_from_the_leaving_atom": 80}], "other_changing_bonds": [{"atoms": "O6–H19", "length_ang": 1.029, "bond_order": 0.64}, {"atoms": "O10–H19", "length_ang": 1.527, "bond_order": 0.19}]}, "the products' complex"], "barrier_at_25_C_kJ_per_mol": {"ωB97M-V": 45.4, "PBE0-D3(BJ)": 54.7, "r²SCAN-D4": 45.6, "LC-ωPBE-D3(BJ)": 54.0, "ωB97M-V in C-PCM": 53.2}}, "net_reaction": {"about": "That bond's reaction with the neutral reagent, between separate molecules in the continuum with no explicit water, each at 1 mol/L but for water, which is pure. Against eight measured equilibria, ωB97M-V's net reactions are 28 kJ/mol (109%) too favourable for the four in which HF replaces a borate's OH, and 6 (47%) off on average for the rest. Against the NBS tables (Wagman et al., J. Phys. Chem. Ref. Data 11, Suppl. 2, 1982), ωB97M-V in SMD hydrates a lone HF 14 kJ/mol (43%) too weakly, and a water 4 kJ/mol (16%) too strongly, which by itself makes the side with HF too high.", "smiles": "F + F[Si](F)(O[SiH3])O[SiH3] >> F[Si](F)(F)O[SiH3] + O[SiH3]", "free_energy_at_25_C_kJ_per_mol": {"ωB97M-V": -13.7, "PBE0-D3(BJ)": -11.6, "r²SCAN-D4": -17.3, "LC-ωPBE-D3(BJ)": -9.1, "CCSD(T)": -13.4, "ωB97M-V in C-PCM": -10.6}, "energy_without_thermal_terms_by_ωB97M-V_kJ_per_mol": -11.5}, "other_saddles_or_held_points": {"about": "These are the structures' own B3LYP-D4 energies, with no thermal terms, above the reactants' complex. None is on the paths above.", "list": [{"between": ["intermediate 1", "an adduct"], "is_a_saddle": true, "energy_kJ_per_mol": 13.6, "changing_bonds_ang": ["O–H 1.14", "O–H 1.28"]}, {"between": ["the products' complex", "an adduct"], "is_a_saddle": true, "energy_kJ_per_mol": 22.2, "changing_bonds_ang": ["Si–O 2.24"]}]}, "starts_in_the_search": 8756, "series": ["Si–OSiH₃, with F or OSiH₃ on the centre, in which what changes is the number of OSiH₃ groups on the centre", "Si(OSiH₃)–OSiH₃, with OH or F on the centre, in which what changes is the number of F groups on the centre", "Si(OSiH₃)F₂–OSiH₃ with each etchant"], "structures_ang": {"the separate cluster": ["F 0.261 2.665 0.626", "Si -0.542 1.388 0.104", "F -1.991 1.951 -0.260", "O 0.155 0.840 -1.214", "Si 0.895 -0.224 -2.245", "O -0.681 0.331 1.283", "Si -0.407 -1.057 2.145", "H 0.279 -0.064 -3.579", "H 0.693 -1.600 -1.737", "H 2.336 0.105 -2.293", "H 0.588 -1.880 1.422", "H 0.105 -0.674 3.479", "H -1.691 -1.781 2.269"], "the reactants' complex": ["F -1.133 1.205 0.855", "Si 0.187 1.022 1.732", "F -0.207 1.714 3.122", "O 1.405 1.854 1.131", "Si 2.769 2.005 0.201", "O 0.458 -0.519 2.036", "Si 1.304 -1.923 1.786", "F 0.740 -0.196 -0.913", "O -0.406 1.935 -2.209", "O -2.693 0.443 -2.390", "O -2.470 -2.124 1.101", "O -1.234 -1.447 -1.195", "H 3.601 3.049 0.840", "H 3.501 0.722 0.172", "H 2.392 2.427 -1.163", "H 2.674 -1.601 1.332", "H 0.605 -2.756 0.788", "H 1.351 -2.628 3.086", "H -0.186 -0.808 -1.022", "H 0.070 2.134 -3.029", "H 0.117 1.226 -1.774", "H -2.939 0.258 -3.309", "H -1.925 1.067 -2.442", "H -2.211 -3.012 1.395", "H -2.253 -1.547 1.850", "H -1.863 -0.819 -1.655", "H -1.658 -1.684 -0.325"], "saddle 1": ["F 1.397 -1.860 -1.258", "Si 0.851 -0.632 -2.137", "F 1.855 -0.808 -3.406", "O -0.571 -0.863 -2.859", "Si -2.193 -0.935 -2.519", "O 1.283 0.835 -1.628", "Si 0.812 2.054 -0.608", "F -0.507 -0.501 -0.299", "O 3.159 -0.549 1.444", "O -0.633 0.260 3.349", "O -2.334 0.665 1.272", "O 0.668 -1.240 1.723", "H -2.853 -1.170 -3.826", "H -2.503 -2.064 -1.616", "H -2.678 0.344 -1.959", "H -0.610 2.400 -0.826", "H 1.052 1.692 0.804", "H 1.659 3.217 -0.962", "H 3.459 -0.800 0.555", "H 1.639 -0.953 1.632", "H 3.261 0.417 1.475", "H -1.341 0.489 2.691", "H -1.083 -0.214 4.066", "H -1.719 0.282 0.602", "H -2.472 1.582 0.993", "H 0.222 -0.677 2.456", "H 0.183 -0.970 0.842"], "intermediate 1": ["F -1.372 0.556 1.816", "Si 0.022 -0.390 1.839", "F -0.199 -0.650 3.442", "O -0.648 -1.443 0.728", "Si -0.053 -2.831 0.032", "O 0.940 0.909 1.328", "Si 2.566 1.049 1.010", "F 1.438 -1.370 1.931", "O -2.768 -0.454 -0.719", "O 0.759 -0.033 -2.691", "O -0.451 2.861 -0.031", "O -1.308 1.302 -1.866", "H 1.200 -2.566 -0.712", "H -1.096 -3.281 -0.919", "H 0.170 -3.885 1.048", "H 2.774 2.454 0.591", "H 3.382 0.770 2.213", "H 2.961 0.149 -0.100", "H 1.399 -0.220 -1.984", "H -2.112 -0.809 -0.072", "H -3.478 -0.065 -0.185", "H 0.497 -0.908 -3.023", "H -0.027 2.221 0.588", "H -0.989 1.957 -1.136", "H -1.172 3.272 0.472", "H -0.494 0.778 -2.183", "H -1.942 0.625 -1.416"], "saddle 2": ["F -0.989 0.413 -1.238", "Si -0.858 0.917 0.355", "F -1.049 1.323 2.001", "O -0.612 -0.699 0.811", "Si -0.471 -1.382 2.312", "O 0.652 1.627 0.184", "Si 1.555 2.559 1.211", "F -1.955 2.113 0.015", "O 1.958 0.877 -2.105", "O -0.263 -2.432 -1.232", "O -3.441 -0.176 0.584", "O 1.331 -1.432 -2.862", "H 0.642 -0.783 3.086", "H -1.729 -1.287 3.088", "H -0.167 -2.815 2.071", "H 2.769 2.953 0.458", "H 0.809 3.774 1.617", "H 1.953 1.795 2.416", "H 0.874 -1.347 -3.718", "H 2.901 0.936 -1.886", "H 1.473 1.141 -1.283", "H -0.414 -1.781 -0.495", "H 0.108 -3.226 -0.816", "H -3.960 0.324 -0.064", "H -3.363 -1.060 0.196", "H 0.652 -1.867 -2.167", "H 1.592 -0.465 -2.538"], "intermediate 2": ["F -1.095 -0.386 2.631", "Si -1.156 0.209 1.046", "F -2.358 1.301 1.508", "O -2.230 -0.994 0.506", "Si -2.427 -1.872 -0.850", "O 0.331 -0.673 0.672", "Si 0.951 -1.945 1.533", "F -1.052 0.991 -0.471", "O 1.810 0.153 -1.185", "O 2.170 2.412 0.098", "O 0.080 1.639 1.700", "O 0.015 0.680 -2.945", "H -1.162 -2.526 -1.281", "H -3.432 -2.932 -0.582", "H -2.917 -1.045 -1.986", "H -0.067 -2.993 1.779", "H 2.030 -2.515 0.687", "H 1.545 -1.514 2.821", "H 2.071 1.051 -0.813", "H 1.180 -0.233 -0.441", "H 1.200 0.329 -1.987", "H 2.012 3.240 -0.384", "H 3.009 2.542 0.572", "H 0.828 1.913 1.108", "H -0.401 2.453 1.923", "H -0.308 -0.086 -3.445", "H -0.626 0.803 -2.215"], "saddle 3": ["F -0.975 -0.557 2.146", "Si -0.955 0.314 0.694", "F -2.080 1.405 1.296", "O -2.052 -0.704 -0.097", "Si -3.224 -1.743 0.355", "O 0.511 -0.683 0.236", "Si 1.092 -2.016 1.093", "F -0.693 1.256 -0.682", "O 1.993 0.101 -1.527", "O 2.385 2.328 0.017", "O 0.376 1.457 1.567", "O 0.049 0.750 -3.278", "H -4.121 -1.154 1.386", "H -4.038 -2.071 -0.843", "H -2.668 -3.009 0.899", "H 0.038 -3.040 1.221", "H 2.200 -2.529 0.256", "H 1.615 -1.611 2.414", "H 2.278 0.963 -1.140", "H 1.173 -0.327 -0.609", "H 1.409 0.324 -2.300", "H 2.211 3.198 -0.379", "H 3.231 2.425 0.484", "H 1.123 1.800 0.995", "H -0.026 2.233 1.991", "H -0.358 -0.013 -3.718", "H -0.491 0.902 -2.477"], "intermediate 3": ["F -2.491 0.137 -1.527", "Si -1.118 -0.511 -0.817", "F -1.034 -1.781 -1.917", "O -0.014 0.468 -1.675", "Si -0.013 1.368 -3.034", "O 0.449 -1.171 0.038", "Si 2.022 -0.731 -0.426", "F -1.985 -1.456 0.264", "O 0.298 2.973 0.228", "O 0.142 -2.520 2.249", "O -1.192 0.802 0.508", "O -0.881 -0.014 2.987", "H -0.915 2.543 -2.920", "H -0.432 0.575 -4.220", "H 1.373 1.853 -3.254", "H 2.278 -1.109 -1.827", "H 2.290 0.694 -0.162", "H 2.865 -1.557 0.472", "H 0.955 -2.871 2.647", "H 1.227 2.726 0.090", "H 0.306 3.523 1.028", "H 0.332 -1.748 0.860", "H -0.470 -3.273 2.196", "H -1.108 0.499 1.465", "H -0.607 1.607 0.387", "H -1.717 -0.089 3.474", "H -0.559 -0.937 2.884"], "saddle 4": ["F 0.774 1.042 -2.759", "Si -0.296 1.137 -1.467", "F -1.111 -0.146 -2.083", "O 0.902 1.597 -0.421", "Si 2.467 2.089 -0.583", "O 0.897 -1.403 -0.471", "Si 1.370 -1.333 1.111", "F -1.073 2.462 -2.004", "O -1.208 -3.102 -0.937", "O -2.752 -1.201 0.332", "O -1.385 0.946 -0.033", "O -0.839 1.965 2.314", "H 2.942 2.462 0.770", "H 2.555 3.273 -1.473", "H 3.326 1.008 -1.121", "H 0.327 -0.737 1.982", "H 2.593 -0.503 1.163", "H 1.677 -2.694 1.625", "H 0.163 -2.024 -0.695", "H -2.251 -1.946 -0.079", "H -1.462 -3.253 -1.862", "H -2.812 -1.419 1.276", "H -0.494 2.870 2.253", "H -1.124 1.345 0.856", "H -1.931 0.094 0.112", "H -1.125 -3.987 -0.547", "H -0.128 1.459 2.741"], "the products' complex": ["F -1.764 -3.146 -1.008", "Si -0.662 -2.007 -0.602", "F 0.438 -3.247 -0.194", "O -0.674 -1.425 0.958", "Si 0.015 -1.980 2.364", "O 0.893 2.017 0.137", "Si 2.242 1.849 1.098", "F -1.773 -0.805 -1.073", "O -1.427 1.265 1.115", "O -1.886 1.363 -2.735", "O 0.414 -1.407 -1.746", "O 0.616 1.110 -2.254", "H -0.527 -3.314 2.715", "H -0.358 -1.001 3.410", "H 1.489 -2.047 2.258", "H 2.310 0.481 1.667", "H 3.406 2.098 0.220", "H 2.211 2.835 2.205", "H -2.312 2.134 -2.329", "H -1.529 1.466 2.058", "H -1.305 0.290 1.069", "H -0.003 1.787 0.541", "H -2.089 0.609 -2.143", "H 0.592 0.100 -2.097", "H 1.255 -1.887 -1.800", "H -0.352 1.343 -2.504", "H 0.778 1.518 -1.330"], "saddle 5": ["F -1.874 0.889 -2.810", "Si -1.187 -0.107 -1.730", "F -2.189 -1.344 -1.903", "O 0.296 -0.220 -2.325", "Si 1.707 -1.102 -2.289", "O -0.376 -1.513 -0.135", "Si -0.898 -3.052 0.234", "F -1.439 0.784 -0.429", "O -0.537 3.325 1.603", "O 0.952 -0.151 1.570", "O 1.545 2.175 0.130", "O -0.939 1.081 3.137", "H 2.490 -0.653 -3.462", "H 1.405 -2.545 -2.404", "H 2.454 -0.820 -1.047", "H -2.293 -3.027 0.732", "H -0.821 -3.877 -0.991", "H -0.006 -3.601 1.283", "H 0.159 -0.990 0.570", "H 0.175 2.984 1.015", "H -1.268 3.551 1.008", "H 1.257 0.627 1.052", "H 0.279 0.224 2.193", "H 2.407 2.605 0.251", "H 1.422 2.126 -0.831", "H -1.819 0.712 2.966", "H -0.904 1.918 2.611"]}, "run_times": ["search by a learned potential (OrbMol-v2) plus a model of solvation (27 atoms): 719 s on 32 vCPUs (AMD EPYC).", "convergence of saddles, with the descents to their ends, by B3LYP-D4 in C-PCM water, in PySCF, 7 runs (27 atoms): 472 to 1,197 s each on 8 vCPUs (AMD EPYC, Intel Xeon).", "relaxation of the lowest candidates by B3LYP-D4 in C-PCM water, in PySCF, 6 runs (27 atoms): 49 to 710 s each on 8 vCPUs (AMD EPYC, Intel Xeon).", "vibrations by B3LYP-D4 in C-PCM water, in PySCF, 10 runs (27 atoms): 455 to 1,077 s each on 32 vCPUs (AMD EPYC, Intel Xeon).", "def2-TZVPD single points in PySCF, in four functionals in SMD water, and in ωB97M-V also in C-PCM and a vacuum, 17 runs (2 to 27 atoms): 11 to 1,382 s each on 4 vCPUs (AMD EPYC, Intel Xeon).", "search by a learned potential (OrbMol-v2) plus a model of solvation, 2 runs (13 to 14 atoms): 125 to 386 s each on 16 vCPUs (AMD EPYC).", "relaxation of the lowest candidates by B3LYP-D4 in C-PCM water, in PySCF, 5 runs (2 to 14 atoms): 12 to 272 s each on 4 vCPUs (AMD EPYC).", "vibrations by B3LYP-D4 in C-PCM water, in PySCF (13 atoms): 110 s on 16 vCPUs (Intel Xeon).", "vibrations by B3LYP-D4 in C-PCM water, in PySCF, 4 runs (2 to 14 atoms): 7 to 233 s each on 4 vCPUs (AMD EPYC).", "search by a learned potential (OrbMol-v2) plus a model of solvation, 3 runs (2 to 9 atoms): 11 to 175 s each on 4 vCPUs (AMD EPYC)."]}